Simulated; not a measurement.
{"formula": "SrPdCuAs2", "space_group": "P4/nmm", "property": "optical response and colour of a metal", "method": {"name": "r²SCAN", "program": "dft", "known_error": "In our tests on 21 metals, its reflectance near 633 nm missed the measured one by 4 percentage points in the median, but by 19 to 28 in copper, TiN and AuAl₂, and in an earlier test by 38 in VN."}, "notes": ["The spectrum is that of independent particles, without local fields or spin–orbit coupling. The free electrons' damping isn't calculated, but taken as 0.1 eV. The transitions between bands are smeared by 0.1 eV, and their lifetimes, which would smooth peaks and dips, are left out.", "A reflectance is a flat surface's at normal incidence, and the colour is that of its mirror reflection in daylight. They and ε are means over polarisations. The film is free-standing and has that mean ε, and the sunlight is AM1.5G. The sphere is far smaller than the wavelength, and a value for a range is a mean over photon energy. The dip is the lowest clear local minimum from 390 to 750 nm, and its place is only rough.", "r²SCAN puts the filled d bands of Cu too high, so any transitions from them begin too low, in a true metal by some tenths of an eV.", "The lowest plasmon is taken as the first energy at which ε₁ rises through zero with an ε₂ under 2, or under 5 if that zero is sharp. The strongest peak of energy loss can lie far higher. Over 8 eV ε₁ often grazes zero, so the plasmon can be many eV wide, and another zero could have counted. Its energy hasn't been tested against measurement."], "structure": {"origin_choice": 2, "cell": {"a": 4.371, "c": 10.187}, "sites": [["Sr", "2c", 0.25, 0.25, 0.2465], ["Pd", "2c", 0.25, 0.25, 0.6236], ["Cu", "2a", 0.75, 0.25, 0], ["As", "2b", 0.75, 0.25, 0.5], ["As", "2c", 0.25, 0.25, 0.8734]], "relaxed_in": "r²SCAN", "starting_structure": "a calculated one from the Open Quantum Materials Database"}, "values": {"unscreened_plasma_energy_of_free_electrons_eV": 3.92, "least_unscreened_plasma_energy_over_polarisations_eV": 2.58, "polarisation_of_plasmon_and_onset": "across c", "lowest_plasmon_eV": 13.88, "interband_onset_eV": null, "reflectance_percent": {"450 nm": 27, "550 nm": 25, "633 nm": 49, "650 nm": 53}, "permittivity_at_633_nm": {"ε1": -3.2, "ε2": 5.3}, "dip_in_reflectance": {"wavelength_nm": 510, "reflectance_percent": 21}, "interband_ε2": {"0.5 eV": 72, "0.75 eV": 41, "1 eV": 27, "1.25 eV": 22, "1.5 eV": 11, "2 eV": 4.9, "3 eV": 8.0, "5 eV": 7.5}, "plasmonic_quality_−ε1/ε2_at_633_nm": 0.6, "colour_CIELAB": {"L*": 61, "a*": 23, "b*": 4, "C*": 23}, "sunlight_absorbed_by_an_opaque_piece_percent": 45, "daylight_through_a_10_nm_film_percent": 64, "width_of_hyperbolic_range_eV": 0.0, "absorption_of_a_small_sphere_in_water_um2_per_um3": {"400 to 700 nm": 24, "700 to 1350 nm": 7.7}, "mean_interband_ε2_from_800_to_2500_nm": 32}, "ground_state": {"method": "r²SCAN", "program": "dft", "energy_above_hull_meV_per_atom": 12, "magnetic_order": "none"}, "notes_on_the_results": {"notes": ["The free electrons' plasma energy is 3.92 eV (4.4 across c and 2.6 along c). The plasmon is given for light polarised across c, where the crystal conducts best. That polarisation's ε₁ first rises through zero at 2.24 eV, but with an ε₂ of 5.1 that is too damped to count as a plasmon. The lowest zero that is sharp, or has little loss, is the plasmon at 13.88 eV. By axis, the lowest plasmons are: none under 8 eV (a zero at 2.24 eV is too damped) across c and 2.14 eV (a zero at 0.29 eV is too damped) along c.", "Up to 8 eV, the mean ε₂ of the transitions between bands has a local peak of 12 at 3.5 eV. For light polarised across c, the ε₂ of the transitions between bands is already over 1 at 0.3 eV, the lowest energy that is looked at, so no onset is given. A clear window, in which it stays under 1 just above the plasmon, is looked for only where the plasmon lies under 5 eV.", "Between 0.5 and 5 eV, a small sphere of it in water absorbs with its most prominent peak at 2.01 eV, where its cross-section for each volume is 42 μm² per μm³ and ε is −2.0 + 3.4i for the polarisation that absorbs most. The sphere's plasmon needs ε₁ near −3.5 and a small ε₂.", "From 6.28 eV to 7.07 eV, ε₁ is negative for one polarisation and positive for another, and that is the widest of several such stretches. But to count as hyperbolic it has to be larger in size than ε₂ in both, and no such range is 0.05 eV wide. Within that stretch it comes nearest at 6.64 eV, where ε is −1.2 + 6.6i across c and 0.87 + 5.7i along c."]}, "run_times": {"this_property": ["r²SCAN single point with independent-particle optics (10 atoms, 294 k-points, 147-point k-mesh for the optics, 155 bands, k·p interpolation between the k-points): 74 s on 4 vCPUs (AMD EPYC)."]}}